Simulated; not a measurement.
{"formula": "Ta2Rh2Au", "space_group": "P4/mbm", "property": "Mössbauer parameters", "of": {"nucleus": "197Au"}, "method": {"name": "r²SCAN", "program": "dft", "known_error": "Those of linear gold(I) were 11 to 38% too small, and those of square-planar gold(III) up to 1.9 mm/s off, most of all where the measured one is near zero."}, "notes": ["Spin–orbit coupling is left out, which can move the gradients at and beside Ta and Au. In our tests it moved some heavy elements' by next to nothing, and Bi's in Bi₂Se₃ by over half."], "structure": {"cell": {"a": 7.471, "c": 2.948}, "sites": [["Ta", "4g", 0.1671, 0.6671, 0], ["Rh", "4h", 0.369, 0.869, 0.5], ["Au", "2b", 0, 0, 0.5]], "relaxed_in": "r²SCAN", "starting_structure": "a calculated one from the Alexandria database"}, "values": {"sites": {"Au": {"isomer_shift_mm_per_s": null, "quadrupole_splitting_mm_per_s": 1.44, "Vzz_1e21_V_per_m2": 13.6, "asymmetry": 0, "Vzz_axis": "along c (towards a neighbouring Au)"}}}, "ground_state": {"method": "r²SCAN", "program": "dft", "energy_above_hull_meV_per_atom": 84, "magnetic_order": "none"}, "notes_on_the_results": {"notes": ["The parameters are for atoms at rest. Velocities are for the γ ray of 77.3 keV. The splitting has the sign of eQVzz, for the ground level's tabulated quadrupole moment Q of +547 mb (Stone, IAEA, INDC(NDS)-0833, 2021).", "At Au the isomer shift comes out as +1.46 mm/s.", "By Löwdin's projections in the DFT code, Au's d orbitals hold 9.60 electrons, and dxy + dx²−y² − (dxz + dyz)/2 − dz² is −0.05, with z along the axis of Vzz. These counts move charge from anions to cations, so they compare only between sites with like neighbours, and to about 0.03 electron. A positive imbalance makes Vzz more positive, but uneven p orbitals, which aren't counted, often outweigh it.", "The isomer shift is against a source in Pt, from the density at the nucleus by a straight line that is fitted to the measured shifts of 12 sites. It misses those by nearly a fifth of their range, so the shift isn't given as a value."]}, "run_times": {"this_property": ["r²SCAN single point with electric field gradients (10 atoms, 2,430 k-points): 4.0 min on 4 vCPUs (Intel Xeon).", "r²SCAN single point with electric field gradients on a coarser k-mesh as a check (10 atoms, 1,080 k-points): 97 s on 4 vCPUs (Intel Xeon).", "r²SCAN single point (10 atoms, 550 k-points): 36 s on 4 vCPUs (Intel Xeon).", "Together these used 25 vCPU-minutes."]}}